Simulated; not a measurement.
{"formula": "YAg2Al2", "space_group": "P4/nmm", "property": "plasma frequency and Fermi velocity", "method": {"name": "r²SCAN", "program": "The DFT code and BoltzTraP2 26.3.1", "known_error": "In our tests on 28 metals, its plasma frequencies missed the measured ones by 13% in the median and were mostly too high, most of all in the magnets Fe and FeSn, at 1.7 and 2.6 times the measured."}, "notes": ["BoltzTraP2 interpolated the bands from 4554 irreducible k-points. The sums over the Fermi surface are at 300 K, without spin–orbit coupling. The plasma frequency is Drude's, unscreened. All electrons are taken to have one mean free path λ, which isn't calculated. Correlations that make electrons heavier are left out."], "values": {"plasma_frequency_eV": 5.7, "rms_fermi_velocity_1e5_m_per_s": 7.34, "resistivity_times_mean_free_path_1e-16_ohm_m2": 11.6, "lowest_plasma_frequency_eV": 5.37, "highest_plasma_frequency_eV": 5.85, "resistivity_times_mean_free_path_along_best_axis_1e-16_ohm_m2": 10.7, "resistivity_times_mean_free_path_along_worst_axis_1e-16_ohm_m2": 14.0}, "structure": {"origin_choice": 2, "cell": {"a": 4.262, "c": 10.892}, "sites": [["Y", "2c", 0.25, 0.25, 0.2517], ["Ag", "2a", 0.75, 0.25, 0], ["Ag", "2c", 0.25, 0.25, 0.6358], ["Al", "2b", 0.75, 0.25, 0.5], ["Al", "2c", 0.25, 0.25, 0.8637]], "relaxed_in": "r²SCAN", "starting_structure": "a calculated one from the Alexandria database"}, "ground_state": {"method": "r²SCAN", "program": "dft", "energy_above_hull_meV_per_atom": 53, "magnetic_order": "none"}, "notes_on_the_results": {"notes": ["The plasma frequency is 5.85 eV in the ab plane and 5.37 along c, with a root mean square of 5.70. On their own k-mesh, these sums have 0.46 states per eV and atom at the Fermi level.", "The resistivity times λ is 10.7 × 10⁻¹⁶ Ω m² in the ab plane and 14.0 along c, with a harmonic mean of 11.6."]}, "run_times": {"this_property": ["r²SCAN single point with band energies (10 atoms, 256 k-points, bands at 50 k-points): 17 s on 4 vCPUs (AMD EPYC).", "r²SCAN single point with band energies, 14 runs (10 atoms, 256 k-points): from 9 s (bands at 112 k-points) to 25 s (bands at 1,139 k-points) on 16 vCPUs, summing to 3.7 min.", "BoltzTraP2, band interpolation and Boltzmann transport, 5 runs (10 atoms, 7 bands): from 6 s (50 irreducible k-points) to 24 s (1,672 irreducible k-points) on 4 vCPUs (AMD EPYC), summing to 57 s.", "BoltzTraP2, band interpolation and Boltzmann transport (10 atoms, 7 bands, 4,554 irreducible k-points): 1.8 min on 32 vCPUs (AMD EPYC).", "Together these used 2.0 vCPU-hours."]}}